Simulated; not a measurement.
{"formula": "Nb6MnAs2", "space_group": "P-62m", "property": "altermagnetism and spin splitting", "method": {"name": "r²SCAN", "program": "dft", "known_error": "Its classing of a given order agreed with a second analysis for all 137 antiferromagnets in our tests, so it is as sure as the calculated order and structure."}, "notes": ["The remaining notes are on the crystal's structure and ground state.", "r²SCAN can give a metal moments that are too large, or that the real one lacks, and can choose the wrong order."], "structure": {"cell": {"a": 7.12, "c": 3.412}, "sites": [["Nb", "3f", 0.4139, 0, 0], ["Nb", "3g", 0.7474, 0, 0.5], ["Mn", "1a", 0, 0, 0], ["As", "2d", "1/3", "2/3", 0.5]], "relaxed_in": "r²SCAN", "starting_structure": "a calculated one from the Alexandria database"}, "values": {"is_altermagnet": false, "largest_spin_moment_within_a_sphere_μB": 1.22}, "ground_state": {"method": "r²SCAN", "program": "dft", "energy_above_hull_meV_per_atom": 67, "magnetic_order": "antiferromagnetic"}, "notes_on_the_results": {"notes": ["In the calculated order, spins are parallel out to 6.82 Å, and opposed in 1/3 of the Mn–Mn pairs at 7.12 Å and in 1/3 at 7.90 Å. The real crystal's pattern can be another.", "It isn't an altermagnet, since a translation takes one spin's atoms to the other's, which makes the two spins' bands the same at every k-point. None of the orders that were searched is one."]}}